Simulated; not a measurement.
{"formula": "Ag2In3Sn4", "space_group": "C2/m", "property": "electric field gradients and quadrupole couplings", "method": {"name": "r²SCAN", "program": "dft", "known_error": "In our tests on 74 crystals, 83 quadrupole couplings of various elements lay typically 10% from the measured ones, and within 25% four times in five, though small ones can be far off."}, "notes": ["The gradients are for atoms at rest. Vzz is the tensor's principal value of largest size. A coupling is the size of eQVzz/h, for the isotope's tabulated quadrupole moment Q (Stone, IAEA, INDC(NDS)-0833, 2021). A site's number counts its element's sites in the structure's order.", "Spin–orbit coupling is left out, which can move the gradients at and beside In and Sn. In our tests it moved some heavy elements' by next to nothing, and Bi's in Bi₂Se₃ by over half.", "The remaining notes are on the crystal's structure and ground state.", "r²SCAN puts grey tin, the reference for Sn, about 0.1 eV per atom too far below white tin, the metal (against the real difference in Mehl et al., arXiv:2010.07168). So a metal's formation energy can be about 0.1 eV too high for each Sn atom, as our fit to measured intermetallics also finds, with a wide scatter. That changes its energy above the hull only where elemental Sn is a competing phase."], "caution": "Some of these results are doubtful; see the notes after them.", "values": {"sites": {"Ag": {"Vzz_1e21_V_per_m2": 1.96, "asymmetry": 0.78}, "In1": {"Vzz_1e21_V_per_m2": -5.34, "asymmetry": 0.88, "Vzz_axis": "at 54° to its shortest bond (to Sn)", "isotope": "115In", "quadrupole_coupling_size_MHz": 99.6, "highest_NQR_line_MHz": 15.5}, "In2": {"Vzz_1e21_V_per_m2": 4.31, "asymmetry": 0.55, "Vzz_axis": "at 86° to its shortest bond (to Ag)", "isotope": "115In", "quadrupole_coupling_size_MHz": 80.4, "highest_NQR_line_MHz": 13.1}, "Sn1": {"Vzz_1e21_V_per_m2": -5.02, "asymmetry": 0.36}, "Sn2": {"Vzz_1e21_V_per_m2": -3.24, "asymmetry": 0.11}}}, "structure": {"cell": {"a": 12.632, "b": 4.209, "c": 8.779, "beta": 103.25}, "sites": [["Ag", "4i", 0.2773, 0, 0.6108], ["In", "2a", 0, 0, 0], ["In", "4i", 0.368, 0, 0.3114], ["Sn", "4i", 0.0601, 0, 0.3625], ["Sn", "4i", 0.3161, 0, 0.9381]], "relaxed_in": "r²SCAN", "starting_structure": "a calculated one from the Alexandria database"}, "ground_state": {"method": "r²SCAN", "program": "dft", "energy_above_hull_meV_per_atom": 105, "magnetic_order": "none"}, "notes_on_the_results": {"notes": ["By Löwdin's projections, In1's p orbital along the axis of Vzz holds 0.64 electrons, and the two across it 0.56 each on average; In2's p orbital along the axis of Vzz holds 0.53 electrons, and the two across it 0.62 each on average. These counts move charge from anions to cations, so they compare only between sites with like neighbours, and to about 0.03 electron. In our tests an imbalance of under 0.2 electron followed the gradient poorly.", "At Ag, Sn1 and Sn2, a coarser mesh of k-points may change the gradient by up to a quarter, or by 0.04 × 10²¹ V/m² where it is small.", "Where the asymmetry is near 1, Vzz's sign and axis say little."]}, "run_times": {"this_property": ["r²SCAN single point with electric field gradients, 2 runs (9 atoms): 19 s (900 k-points) and 31 s (1,800 k-points) on 16 vCPUs (AMD EPYC).", "r²SCAN single point (9 atoms, 400 k-points): 14 s on 16 vCPUs (AMD EPYC).", "Together these used 17 vCPU-minutes."]}}